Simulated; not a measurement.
{"formula": "RhIrPt14", "space_group": "Amm2", "property": "relaxed structure and formation energy", "method": {"name": "r²SCAN", "program": "dft", "known_error": "On alloys and other crystals with few anions or none in our tests, it missed measured formation enthalpies by 0.05 eV per atom and volumes by 1.5% on average. Its competing phases and elements may have used any of our builds. Put on one zero, their energies agreed within 0.13 meV per atom in nine of ten, but about one magnetic run in fifty ended in another state."}, "notes": ["A learned potential took the relaxation's first steps, and DFT finished it. No distortion of lower symmetry was looked for, except any that an order of spins or orbitals brings, so the crystal may be unstable against one.", "The hull is built from a list of measured and predicted phases of these elements, in the same method. Most of those were relaxed by a learned potential and then loosely by DFT, which in a few left the potential's cell as it was.", "In our tests the cohesive energies of 22 transition metals missed by 0.4 eV per atom on average, and a compound carries its elements' errors in proportion.", "The states at the Fermi level are averaged over about 0.1 eV.", "A label such as Pt1 counts that element's sites, in the structure's order.", "The formation energy is relative to fcc Rh, fcc Ir and fcc Pt.", "Our list of phases has no other structure of this formula, so none was compared.", "The calculation leaves out spin–orbit coupling, which is strong on Rh, and can change or remove the moments, and with them the order and any gap.", "r²SCAN can give a metal moments that are too large, or that the real one lacks, and can choose the wrong order."], "values": {"formation_energy_eV_per_atom": 0.046, "energy_above_hull_meV_per_atom": 53, "cohesive_energy_eV_per_atom": 5.71, "band_gap_eV": 0.0, "states_at_fermi_level_per_eV_per_atom": 1.58, "unenhanced_sommerfeld_coefficient_mJ_per_K2_per_mol_of_atoms": 3.72, "density_g_per_cm3": 20.66, "volume_Å3_per_atom": 15.2, "magnetic_order": "ferromagnetic", "kind_of_order_is_decided_in_this_method": true, "net_moment_μB_per_formula_unit": 5.19, "dimensions_of_bonding": 3, "is_polar": true, "nearest_neighbours_Å": {"Pt–Pt": 2.75, "Ir–Pt": 2.76, "Rh–Pt": 2.76}, "neighbours": {"Rh": "10 Pt (6 at 2.76, 2 at 2.77 and 2 at 2.78 Å) and 2 Ir at 2.76 Å [anticuboctahedron]", "Ir": "10 Pt (6 at 2.76 and 4 at 2.77 Å) and 2 Rh at 2.76 Å [anticuboctahedron]", "Pt1, Pt2 and Pt6": "12 Pt at 2.76 to 2.84 Å [anticuboctahedron]", "Pt3": "11 Pt at 2.75 to 2.82 Å and 1 Ir at 2.77 Å [cuboctahedron]", "Pt4": "11 Pt at 2.75 to 2.81 Å and 1 Rh at 2.78 Å [cuboctahedron]", "Pt5": "8 Pt at 2.76 to 2.79 Å, 2 Rh at 2.76 and 2.77 Å and 2 Ir at 2.76 and 2.77 Å [anticuboctahedron]", "Pt7": "10 Pt at 2.75 to 2.84 Å, 1 Ir at 2.76 Å and 1 Rh at 2.76 Å [cuboctahedron]"}, "lowest_mixture_of_other_formulas": [{"formula": "Pt", "share_of_atoms": 0.656}, {"formula": "RhPt4", "space_group": "I4/m", "share_of_atoms": 0.273, "formation_energy_eV_per_atom": -0.02, "structure_is_from": "Alexandria"}, {"formula": "RhIr8", "space_group": "I4/mmm", "share_of_atoms": 0.07, "formation_energy_eV_per_atom": -0.012, "structure_is_from": "Alexandria"}], "energy_above_that_mixture_meV_per_atom": 53}, "structure": {"cell": {"a": 9.195, "b": 5.523, "c": 9.577}, "sites": [["Rh", "2a", 0, 0, 0], ["Ir", "2a", 0, 0, 0.5001], ["Pt", "2b", 0.5, 0, 0.1672], ["Pt", "2b", 0.5, 0, 0.6672], ["Pt", "4c", 0.2476, 0, 0.3346], ["Pt", "4c", 0.2489, 0, 0.8344], ["Pt", "4d", 0, 0.2497, 0.7505], ["Pt", "4e", 0.5, 0.2499, 0.4176], ["Pt", "8f", 0.2453, 0.2498, 0.5831]], "relaxed_in": "r²SCAN", "before_relaxation": {"source": "a calculated one from the Alexandria database", "space_group": "Amm2", "cell": {"a": 9.255, "b": 5.572, "c": 9.649}, "sites": [["Rh", "2a", 0, 0, 0], ["Ir", "2a", 0, 0, 0.5001], ["Pt", "2b", 0.5, 0, 0.1654], ["Pt", "2b", 0.5, 0, 0.6652], ["Pt", "4c", 0.2476, 0, 0.3331], ["Pt", "4c", 0.2495, 0, 0.8329], ["Pt", "4d", 0, 0.2495, 0.7504], ["Pt", "4e", 0.5, 0.2498, 0.4157], ["Pt", "8f", 0.2458, 0.2497, 0.5818]]}}, "notes_on_the_results": {"notes": ["Its bands and formation energy have no values with spin–orbit coupling, since the run with it ended with other moments than the run without, which may or may not be the coupling's doing. Those runs have no gap, with the coupling or without it."]}, "run_times": {"relaxation_and_ground_state": ["The learned potential PET-MAD, first guess at the structure, which DFT may not use (16 atoms): 12 s on 4 vCPUs (Intel Xeon).", "r²SCAN single point, 2 runs (16 atoms): 37 s (128 k-points, light settings) and 51 s (48 k-points, spin-polarised) on 4 vCPUs (Intel Xeon).", "r²SCAN single point, 29 runs (spin-polarised): from 12 s (16 atoms, 128 k-points, light settings) to 4.1 min (32 atoms, 480 k-points) on 16 vCPUs, summing to 35 min.", "r²SCAN relaxation, 3 runs (spin-polarised): from 34 s (16 atoms, 180 k-points, 5 steps) to 9.7 min (32 atoms, 480 k-points, 4 steps) on 16 vCPUs, summing to 13 min.", "r²SCAN single point, 3 runs (16 atoms, 128 k-points, spin-polarised, light settings): 30 s to 2.0 min each on 16 vCPUs, summing to 4.3 min.", "r²SCAN single point with band energies (16 atoms, 960 k-points, bands at 154 k-points, spin-polarised): 3.1 min on 16 vCPUs (Intel Xeon).", "r²SCAN single point with density of states (16 atoms, 108 k-points, 864-point k-mesh for the density of states, spin-polarised): 91 s on 16 vCPUs (Intel Xeon).", "r²SCAN+SOC single point with density of states, 2 runs (16 atoms, 108 k-points, 864-point k-mesh for the density of states): 1.7 to 5.3 min each on 16 vCPUs.", "r²SCAN+SOC single point with density of states (16 atoms, 108 k-points, 864-point k-mesh for the density of states): 41 min on 32 vCPUs (Intel Xeon).", "Together these used 39 vCPU-hours."]}}